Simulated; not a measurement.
{"formula": "C24H22Na2O12P4", "space_group": "P-1", "property": "refractive index and optical absorption", "method": {"name": "r²SCAN+rVV10 by independent particles, moved to HSE06's gap, without excitons, local fields, phonons or spin–orbit coupling", "program": "dft", "known_error": "In our tests on 54 crystals with direct gaps over 1.2 eV, it missed the refractive index measured below the gap by 3% on average, while Abbe numbers were about a quarter too high, and absorption near the edge was often only half the measured."}, "notes": ["Local fields, which are strong in a molecule or a molecular ion, would lower the index most along its bonds, and can halve the birefringence, though they hardly changed a carbonate's.", "The onsets share the error of HSE06's gap. In our tests on 150 semiconductors to which it gave 1 to 4 eV, HSE06 missed the measured gap by 0.3 eV on average, and was up to about 1 eV too narrow in ionic ones.", "Coordinates of k are in the reciprocal axes of the conventional cell.", "The remaining notes are on the crystal's structure and ground state.", "The gap in r²SCAN+rVV10 is typically 20 to 30% too narrow, by our tests."], "values": {"refractive_index_at_long_wavelengths": 1.81, "electronic_permittivity": 3.28, "refractive_index_at_589_nm": 1.88, "refractive_index_at_589_nm_by_polarisation": {"at 15° from b": 1.65, "at 10° from a": 1.82, "at 20° from c": 2.14}, "birefringence_at_long_wavelengths": 0.386, "birefringence_at_589_nm": 0.489, "abbe_number": 15, "onset_of_direct_absorption_at_1_per_μm_eV": 3.8, "onset_above_band_gap_eV": 0.02, "onset_of_direct_absorption_at_10_per_μm_eV": 3.94, "direct_absorption_at_589_nm_per_μm": 0, "efficiency_of_an_ideal_solar_cell_0.5_μm_thick_by_direct_absorption_percent": 0.3}, "structure": {"cell": {"a": 5.654, "b": 7.814, "c": 14.174, "alpha": 89.19, "beta": 84.76, "gamma": 82.56}, "sites": [["Na", "2i", 0.1978, 0.3144, 0.008], ["H", "2i", 0.005, 0.0391, 0.7223], ["H", "2i", 0.0845, 0.0117, 0.1155], ["H", "2i", 0.1321, 0.5058, 0.7733], ["H", "2i", 0.1003, 0.0989, 0.5566], ["H", "2i", 0.1819, 0.1555, 0.4254], ["H", "2i", 0.2512, 0.5833, 0.6105], ["H", "2i", 0.2792, 0.2132, 0.2588], ["H", "2i", 0.3443, 0.6438, 0.4814], ["H", "2i", 0.4608, 0.718, 0.3184], ["H", "2i", 0.4462, 0.5404, 0.889], ["H", "2i", 0.5043, 0.095, 0.8974], ["C", "2i", 0.0276, 0.4745, 0.7171], ["C", "2i", 0.0357, 0.5232, 0.4504], ["C", "2i", 0.0946, 0.5172, 0.624], ["C", "2i", 0.1729, 0.6101, 0.2605], ["C", "2i", 0.1842, -0.0033, 0.6904], ["C", "2i", 0.237, 0.6091, 0.4269], ["C", "2i", 0.2397, 0.0301, 0.5952], ["C", "2i", 0.3041, 0.6519, 0.3339], ["C", "2i", 0.357, 0.911, 0.7448], ["C", "2i", 0.361, 0.1107, 0.3945], ["C", "2i", 0.4154, 0.1443, 0.2993], ["C", "2i", 0.4695, 0.9797, 0.5505], ["P", "2i", 0.2581, 0.6625, 0.1393], ["P", "2i", 0.2977, 0.8868, 0.8703], ["O", "2i", 0.0248, 0.8736, 0.8926], ["O", "2i", 0.1057, 0.5816, 0.0772], ["O", "2i", 0.2604, 0.8582, 0.1316], ["O", "2i", 0.3339, 0.0611, 0.916], ["O", "2i", 0.4547, 0.736, 0.9058], ["O", "2i", 0.4666, 0.4114, 0.88]], "relaxed_in": "r²SCAN+rVV10", "starting_structure": "a measured one from the Crystallography Open Database"}, "ground_state": {"method": "r²SCAN+rVV10", "program": "dft", "energy_above_hull_meV_per_atom": 111, "magnetic_order": "none"}, "notes_on_the_results": {"notes": ["Every transition is moved up by 0.66 eV, which makes the least direct gap 3.80 eV, as in HSE06. That is also its band gap, to within 0.02 eV.", "The transition across r²SCAN+rVV10's least direct gap, at the zone-boundary point k = (0.5, 0.5, 0.5), is weak: its Kane energy 2|p|²/m is 0.90 eV, as a mean over polarisations. The first transition at that point whose mean Kane energy is 1 eV or more lies 0.14 eV higher.", "Some polarisation reaches 1 per μm at 3.80 eV, and at 4.61 eV all of them do, a spread of 0.81 eV. The first polarisation lies at 14° from c and the last at 41° from b, 62° apart.", "Up to 11 eV, the mean ε₂, smoothed, has peaks of 6.0 at 4.2 eV, 1.4 at 4.8 eV, 4.9 at 5.7 eV and 2.6 at 6.5 eV."]}, "run_times": {"this_property": ["HSE06 single point with band energies (64 atoms, 12 k-points, bands at 6 k-points): 38 s on 32 vCPUs (AMD EPYC).", "r²SCAN+rVV10 single point with independent-particle optics, 2 runs (64 atoms, 30 k-points): 39 s (1 k-point for the optics, 89 empty bands) and 10 min (152 empty bands) on 16 vCPUs (AMD EPYC).", "Together these used 3.3 vCPU-hours."]}}